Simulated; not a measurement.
{"formula": "FeCuZn", "space_group": "Pbcm", "property": "orbital make-up of the electronic states", "method": {"name": "r²SCAN, with Löwdin's projections of the states", "program": "our DFT code", "known_error": "In our tests on 61 crystals, our DFT code and VASP agreed within 0.05 eV on a centre and 1 point on a share nine times in ten, but another choice of orbitals often changes a share by 10 to 60% of itself, and typically moves a centre by 0.1 eV, or by 0.3 for an early metal's d and 0.7 for a metal's p."}, "notes": ["Our DFT code projects the states on free atoms' orbitals, made orthogonal by Löwdin's method, and our own script averages over energy, so counts and shares are approximate.", "A shell's centre is the mean energy of the middle 80% of its filled states, over all its element's atoms, and its marks are the means around their 10% and 90% points. Its count includes its share of the bonds, so a formally empty shell has one too.", "In our tests against measurement (in arXiv:1505.05245 and arXiv:2007.11150), r²SCAN put the d states of Zn and Cd 1.6 to 3.2 eV too high.", "Energies are from the Fermi level, and states are counted down to −12 eV, or −17 for Zn 3d. A shell may have gaps between its marks, so its centre is a mean and needn't be a level. Weight in a distant band can pull a mark far out, and the centre too.", "Densities of states are of both spins, and are converged to about 5%, except beside narrow peaks and in dips. Those at the Fermi level are averaged over about 0.1 eV, so beside a steep edge they take in its tail.", "The remaining notes are on the crystal's structure and ground state.", "r²SCAN puts the magnetic metals Cr, Fe and Co too low in energy beside many of their compounds, so one that has been made can seem unstable, most of all where that element is among its competing phases.", "r²SCAN can give a metal moments that are too large, or that the real one lacks, and can choose the wrong order."], "caution": "Some of these results are doubtful; see the notes after them.", "values": {"filled_shells": {"Fe 3d": {"electrons_per_atom": 6.8, "centre_eV": -2.62, "lower_mark_eV": -4.5, "upper_mark_eV": -0.8}, "Cu 3d": {"electrons_per_atom": 9.8, "centre_eV": -3.22, "lower_mark_eV": -4.5, "upper_mark_eV": -2.2}, "Zn 3d": {"electrons_per_atom": 10.0, "centre_eV": -7.61, "lower_mark_eV": -8.0, "upper_mark_eV": -7.0}}, "states_at_the_fermi_level_per_eV_per_atom": 0.42, "mean_states_per_eV_per_atom_in_ranges_from_the_fermi_level": {"−1.5 to 0 eV": 0.58, "−0.3 to 0 eV": 0.46, "0 to 0.3 eV": 0.39, "0 to 1.5 eV": 0.44}, "shares_at_the_fermi_level_percent": {"Fe 3d": 52, "Cu 3d": 6, "Zn 3d": 1, "the rest": 41}, "states_at_the_fermi_level_per_eV_per_atom_of_its_element": {"Fe 3d": 0.65, "Cu 3d": 0.08, "Zn 3d": 0.01}}, "structure": {"cell": {"a": 8.044, "b": 4.332, "c": 4.223}, "sites": [["Fe", "4d", 0.0748, 0.0645, 0.25], ["Cu", "4d", 0.4183, 0.0716, 0.25], ["Zn", "4d", 0.256, 0.5642, 0.25]], "relaxed_in": "r²SCAN", "starting_structure": "a calculated one from the Alexandria database"}, "ground_state": {"method": "r²SCAN", "program": "our DFT code", "energy_above_hull_meV_per_atom": 66, "magnetic_order": "antiferromagnetic"}, "notes_on_the_results": {"notes": ["Within 1.5 eV of the Fermi level the density of states, per eV and atom and averaged over about 0.1 eV, is highest (0.93) at the lower end of that range. Within 1.5 eV of the Fermi level it is lowest (0.34) at +0.60 eV.", "The rest of the states lies in shells that aren't named, such as most elements' outer s, or in no orbital, as between the atoms. At the Fermi level it is so large that the named shells are a poor description. Most metals' empty p shells aren't projected on, so their neighbours' counts and shares take in part of that weight."]}, "run_times": {"this_property": ["Our DFT code, r²SCAN single point with density of states (24 atoms, 216 k-points, 960-point k-mesh for the density of states, spin-polarised): 1.7 min on 16 vCPUs (AMD EPYC)."]}}